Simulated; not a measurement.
{"formula": "Ca3P2", "space_group": "P-3m1", "property": "relaxed structure and formation energy", "method": {"name": "r²SCAN+rVV10", "program": "dft"}, "notes": ["A learned potential took the relaxation's first steps, and DFT finished it. No distortion of lower symmetry was looked for, except any that an order of spins or orbitals brings, so the crystal may be unstable against one.", "The hull is built from a list of measured and predicted phases of these elements, in the same method. Most of those were relaxed by a learned potential and then loosely by DFT, which in a few left the potential's cell as it was.", "A label such as Ca1 counts that element's sites, in the structure's order.", "The formation energy is relative to fcc Ca and black P (measured enthalpies usually start from red P or else from white P, which lies higher).", "The gap in r²SCAN+rVV10 is typically 20 to 30% too narrow, by our tests."], "structure": {"cell": {"a": 4.674, "c": 6.906}, "sites": [["Ca", "1a", 0, 0, 0], ["Ca", "2d", "1/3", "2/3", 0.3379], ["P", "2d", "1/3", "2/3", 0.7716]], "relaxed_in": "r²SCAN+rVV10", "before_relaxation": {"source": "a calculated one from the Open Quantum Materials Database", "space_group": "P-3m1", "cell": {"a": 4.68, "c": 7.009}, "sites": [["Ca", "1a", 0, 0, 0], ["Ca", "2d", "1/3", "2/3", 0.3396], ["P", "2d", "1/3", "2/3", 0.7704]]}}, "values": {"formation_energy_eV_per_atom": -1.32, "energy_above_hull_meV_per_atom": 12, "cohesive_energy_eV_per_atom": 4.07, "band_gap_eV": 1.54, "gap_is_direct": false, "least_direct_gap_eV": 2.43, "density_g_per_cm3": 2.31, "volume_Å3_per_atom": 26.14, "magnetic_order": "none", "dimensions_of_bonding": 3, "is_polar": false, "nearest_neighbours_Å": {"Ca–P": 2.8}, "neighbours": {"Ca1": "6 P at 3.13 Å [CaP₆ octahedron, angles 83 to 97°]", "Ca2": "4 P (3 at 2.80 and 1 at 3.00 Å) [CaP₄ tetrahedron, angles 106 to 113°]", "P": "7 Ca (3 at 2.80, 1 at 3.00 and 3 at 3.13 Å)"}, "shortest_distances_of_other_pairs_Å": {"Ca–Ca": 3.51}, "lowest_mixture_of_other_formulas": [{"formula": "Ca5P3", "space_group": "P6_3/mcm", "share_of_atoms": 0.533, "formation_energy_eV_per_atom": -1.28, "structure_is_by_analogy": true}, {"formula": "Ca4P3", "space_group": "Pbam", "share_of_atoms": 0.467, "formation_energy_eV_per_atom": -1.353, "structure_is_by_analogy": true}], "energy_above_that_mixture_meV_per_atom": -7}, "measured": ["Measured on Ca3P2 (phase not stated): density 2.51 g/cm³.", "Measured on Ca3P2 (trigonal, R3m): density 2.51 g/cm³.", "Measured on Ca3P2 (phase not stated): formation enthalpy -506 kJ/mol, or -1.05 eV/atom (single crystal, 298 K).", "Measured on Ca3P2 (phase not stated): formation enthalpy -120.5 kcal/mol."], "notes_on_the_results": {"notes": ["Through its 6 P, Ca1 shares edges with 12 Ca, and corners with 12 Ca (Ca–P–Ca 120 to 165°). Through its 4 P, Ca2 shares edges with 6 Ca, and corners with 12 Ca (Ca–P–Ca 113 to 165°).", "The crystal lies 12 meV per atom above another structure of this formula, one from OQMD in space group C2/m. That structure has a formation energy of −1.333 eV per atom and 26.9 Å³ per atom, and is listed with 15 atoms in its primitive cell. On its own mesh of k-points, that structure's gap is 2.0 eV in r²SCAN+rVV10.", "No moments survive from a start with parallel spins.", "The band gap is indirect, from Γ to K. The least direct gap lies at Γ."], "on_the_method": {"known_error": "On compounds with a large volume per atom in our tests, it missed measured formation enthalpies by 0.06 eV per atom and volumes by 1.7% on average. Its competing phases and elements may have used any of our builds. Put on one zero, their energies agreed within 0.13 meV per atom in nine of ten, but about one magnetic run in fifty ended in another state."}}, "run_times": {"relaxation_and_ground_state": ["The learned potential PET-MAD, first guess at the structure, which DFT may not use (5 atoms): 14 s on 4 vCPUs (AMD EPYC).", "r²SCAN+rVV10 single point, 2 runs (5 atoms): 9 s (100 k-points, spin-polarised) and 9 s (384 k-points) on 4 vCPUs (AMD EPYC).", "r²SCAN+rVV10 relaxation (5 atoms, 100 k-points, 6 steps): 11 s on 4 vCPUs (AMD EPYC).", "r²SCAN+rVV10 single point with band energies, 2 runs (5 atoms, 100 k-points): 5 s (bands at 7 k-points) and 9 s (bands at 69 k-points) on 4 vCPUs (AMD EPYC).", "Together these used 3.8 vCPU-minutes."]}}